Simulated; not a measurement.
{"formula": "Hf2N2Se", "space_group": "Immm", "property": "effective masses", "method": {"name": "r²SCAN without spin–orbit coupling or phonons, as the bare bands' conductivity masses, averaged over each edge's carriers at 300 K", "program": "The DFT code and BoltzTraP2 26.3.1", "known_error": "In our tests against HSE06 with spin–orbit coupling, r²SCAN's mean masses were 8% off for the electrons of 12 semiconductors and 13% off for the holes of nine, which were mostly too light."}, "notes": ["A carrier's mass is the harmonic mean over directions.", "The distance to the next band is the least at one k-point, among the states within 0.1 eV of the edge.", "Values are capped at 50 mₑ. A heavier mass is only rough, and the interpolation's noise can make it far too light.", "The remaining notes are on the crystal's structure and ground state.", "The gap in r²SCAN is typically 20 to 30% too narrow, by our tests."], "caution": "The crystal's structure or ground state is in some doubt; see the notes after the results.", "structure": {"cell": {"a": 3.573, "b": 4.117, "c": 11.883}, "sites": [["Hf", "4i", 0, 0, 0.1776], ["N", "4j", 0.5, 0, 0.2749], ["Se", "2b", 0, 0.5, 0.5]], "relaxed_in": "r²SCAN", "starting_structure": "a calculated one from the Alexandria database"}, "values": {"electron_mass_mₑ": 0.52, "electron_masses_by_direction_mₑ": {"along b": 0.32, "along a": 0.38, "along c": "over 50"}, "electron_density_of_states_mass_mₑ": 1.3, "effective_density_of_conduction_states_at_300_K_per_cm3": 3.5e+19, "conduction_bottom_at": "Γ", "distance_to_the_next_conduction_band_eV": 0.56, "hole_mass_mₑ": 0.51, "hole_masses_by_direction_mₑ": {"along a": 0.3, "along b": 0.54, "along c": 1.5}, "hole_density_of_states_mass_mₑ": 0.81, "effective_density_of_valence_states_at_300_K_per_cm3": 1.8e+19, "valence_top_at": "Γ", "distance_to_the_next_valence_band_eV": 0.0}, "ground_state": {"method": "r²SCAN", "program": "dft", "energy_above_hull_meV_per_atom": 34, "magnetic_order": "none"}, "notes_on_the_results": {"notes": ["Electrons, whose edge lies at Γ: 0.32 mₑ along b, 0.38 along a and 55 along c, with a harmonic mean of 0.52. Their density-of-states mass, with all bands and valleys, is 1.25 mₑ. At the edge's own wavevector, the next band lies 0.99 eV higher. Among the states within 0.1 eV of the edge, that vertical distance falls to about 0.56 eV.", "The remaining notes are on the crystal's structure and ground state.", "The crystal lies 34 meV per atom above another structure of this formula, one built by analogy with a form of Zr₂N₂Se, in space group P6_3/mmc."]}, "run_times": {"this_property": ["r²SCAN single point with band energies, 5 runs (5 atoms, 144 k-points): from 8 s (bands at 110 k-points) to 17 s (bands at 276 k-points) on 4 vCPUs, summing to 56 s.", "BoltzTraP2, band interpolation and Boltzmann transport (5 atoms, 3 bands, 609 irreducible k-points): 6 s on 4 vCPUs (AMD EPYC).", "Together these used 4.1 vCPU-minutes."]}}